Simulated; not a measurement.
{"formula": "ZnInGaO4", "space_group": "R3m", "property": "a dopant's or impurity's charge states, levels and formation energy", "of": {"defect": "interstitial Li"}, "series": ["Guests between the atoms in ZnInGaO4 (R3m)", "Li between the atoms in different crystals"], "results": {"r²SCAN": {"method": {"name": "r²SCAN supercell at one k-point, searched from several starting structures in PBEsol, corrected for its size, and set against HSE06's band edges, with the energies of the states that are stable or nearly so from a larger supercell of 175 atoms", "program": "VASP 6.6.1 for the supercells and the alignment of the band edges, and our DFT code for the host's permittivities, gap in HSE06 and competing phases, with our own scripts for the search, the relaxations and the size correction", "known_error": "As it's run here, against 10 measured levels of interstitials (all in Si or Ge), this method was 0.08 eV off on average, or 7% of the gap (18% at worst), where guessing mid-gap is 27% off. Any that it didn't find in the gap (2) count as at its edge. That passed our mark. The tests of the method as it's run here weren't blind: the calculation, and our rules for which values count, were refined after results on those cases had been seen, though nothing was fitted to them. Formation energies were checked only for 8 interstitial 3d metals in Si, and were 0.43 eV (16%) from measured ones on average, and mostly too low.", "formation_energies": "They are VASP's, all lowered by 0.03 eV, which is our DFT code's difference from it on single points at a charge of +1, each with its own elements. That is because VASP's PAW files here are lighter."}, "values": {"host_band_gap_in_HSE06_eV": 3.03, "stable_charges": [1, 0], "transition_levels": [{"charges": "+1/0", "rests_on": "a hydrogen-like model with r²SCAN's band mass", "above_valence_band_eV": 3.0, "below_conduction_band_eV": 0.03, "kind": "shallow donor"}], "formation_energy_with_fermi_level_at_valence_band_top_eV": {"+1": -1.73, "0": 1.27}, "formation_energy_with_fermi_level_in_mid_gap_eV": -0.21, "growth_for_these_energies": {"favours_the_defect": "most", "chemical_potentials_from_elements_at_0_K_eV": {"Li": -1.93}, "in_equilibrium_with": ["the phases into which the crystal would decompose, in its place", "solid InO from Alexandria", "solid ZnO from the Materials Project", "solid In₂O₃ from the Materials Project", "solid ZnGa₂O₄ from the Materials Project", "solid LiGaO₂ from the Materials Project"]}}, "bader_charges": {"method": "Bader's partition of r²SCAN's density in our DFT code, on VASP's structures and spins, in units of e. They are usually much smaller than formal charges.", "by_the_cell's_charge": {"+1": {"guest": 0.88, "nearest_neighbours": [{"element": "Zn", "count": 3, "mean_charge": 1.3, "in_the_perfect_crystal": 1.32}, {"element": "O", "count": 3, "mean_charge": -1.34, "in_the_perfect_crystal": -1.3}]}}}, "second_code": {"method": "Our DFT code repeated the stable states in r²SCAN as single points on VASP's structures and spins, with its own PAW files and its own energies of the elements. It then searched each for a lower electronic state, with the spin free and the atoms held. The structures, the band edges, any change in a larger supercell and any hydrogen-like estimate are taken from the first calculation, so those aren't checked.", "formation_energy_from_the_elements_in_mid_gap": {"VASP_eV": -2.1, "dft_eV": -2.14, "difference_as_percent": -1.6}, "search_by_charge": {"+1": "It found no state more than 0.05 eV lower."}}}, "HSE06": {"method": {"name": "HSE06 supercell at one k-point, with the atoms relaxed from where r²SCAN left them after a search in PBEsol, and corrected for its size, with r²SCAN's changes of energy in a larger supercell of 175 atoms", "program": "Our DFT code, after the semilocal runs in VASP 6.6.1, with our own scripts for the search, the relaxations and the size correction", "known_error": "As it's run here, against 9 measured levels of interstitials (all in Si or Ge), this method was 0.13 eV off on average, or 12% of the gap (28% at worst), where guessing mid-gap is 26% off. Any that it didn't find in the gap (2) count as at its edge. That missed our pass mark, since it lacked over a fifth of the levels. It gave no value for 1 more. The tests of the method as it's run here weren't blind: the calculation, and our rules for which values count, were refined after results on those cases had been seen, though nothing was fitted to them."}, "values": {"host_band_gap_eV": 3.06, "stable_charges": [1, 0], "transition_levels": [{"charges": "+1/0", "rests_on": "a hydrogen-like model with r²SCAN's band mass", "above_valence_band_eV": 3.03, "below_conduction_band_eV": 0.03, "kind": "shallow donor"}]}}, "DD-RSH-CAM": {"method": {"name": "DD-RSH-CAM supercell at one k-point, with the atoms relaxed from where r²SCAN left them after a search in PBEsol, and corrected for its size, with r²SCAN's changes of energy in a larger supercell of 175 atoms", "program": "Our DFT code, after the semilocal runs in VASP 6.6.1, with our own scripts for the search, the relaxations and the size correction", "known_error": "As it's run here, against 9 measured levels of interstitials (all in Si or Ge), this method was 0.23 eV off on average, or 20% of the gap (54% at worst), and mostly too high, where guessing mid-gap is 26% off. Any that it didn't find in the gap (2) count as at its edge. That missed our pass mark, since it lacked over a fifth of the levels. It gave no value for 1 more. The tests of the method as it's run here weren't blind: the calculation, and our rules for which values count, were refined after results on those cases had been seen, though nothing was fitted to them."}, "values": {"host_band_gap_eV": 4.49, "stable_charges": [1, 0], "transition_levels": [{"charges": "+1/0", "rests_on": "a hydrogen-like model with r²SCAN's band mass", "above_valence_band_eV": 4.46, "below_conduction_band_eV": 0.03, "kind": "shallow donor"}]}}}, "agreement": "The functionals r²SCAN, HSE06 and DD-RSH-CAM agree that this defect can turn positive (a donor level), and that it is stable at a charge of +1 and 0. A level counts here however deep it is, and needn't dope the crystal. The one level that can be compared is (+1/0): r²SCAN, HSE06 and DD-RSH-CAM make it shallow by the same hydrogen-like model, and differ by under 1% of the gap. These results aren't independent: the hybrids start from r²SCAN's structures and spins, or from each other's, and try no other charge, and r²SCAN takes HSE06's band edges.", "formation_energy_from_the_elements_in_mid_gap": {"about": "The guest comes from its element at 0 K, and any atom that it replaces returns to its own, so no compound limits their chemical potentials. The Fermi level is in the middle of HSE06's gap, and each method has its own lowest charge there. The elements have r²SCAN's structures and magnetic orders in each method, but for weak moments and moves worth under 0.05 eV, and any change that r²SCAN found in a larger supercell is added in each. Unless it's noted otherwise, the r²SCAN and rev-vdW-DF2 values are VASP's, shifted by our DFT code's difference from it on single points in r²SCAN. The HSE06 value comes from the same code and supercells as its levels, with no dispersion forces. The rev-vdW-DF2 value comes from single points in VASP on r²SCAN's structures and spins, at each charge within 0.5 eV of the lowest in r²SCAN. HSE06's and rev-vdW-DF2's formation energies haven't been checked against measurements.", "r²SCAN": {"program": "VASP, shifted towards our DFT code", "charge": 1, "energy_eV": -2.14}, "HSE06": {"program": "our DFT code", "charge": 1, "energy_eV": -2.04, "by_charge_with_fermi_level_at_valence_band_top_eV": {"+1": -3.57}}, "rev-vdW-DF2": {"program": "VASP, shifted towards our DFT code", "charge": 1, "energy_eV": -2.1}, "agreement": {"on_the_sign": "they agree", "spread_eV": 0.1, "spread_as_percent_of_the_mean_size": 5}}, "explaining_quantities": {"about": "These are for the first supercell, and the charges that came out stable, except those whose energy is only an estimate. Each functional relaxes from the last one's structure, and stops once it's predicted to gain under 8 meV more (16 in r²SCAN, after its first step), so distances may be a few hundredths of an Å off its own minimum, or still the last one's. One k-point can split bonds that should be equal, by as much as 6% for a soft centre in a narrow gap, and so a splitting of that size doesn't show a real distortion. A guest's move off its site may be false too. Orbitals are Kohn–Sham ones at the supercell's one k-point, which misses the band edges, and count from that functional's own valence-band top with no correction for the cell's charge, so they aren't transition levels. The nearest atoms needn't all be bonded.", "host_band_edges_on_r²SCAN's_structure_with_the_mean_potentials_aligned": {"r²SCAN": {"valence_band_top_eV": 0.0, "conduction_band_bottom_eV": 1.76}, "HSE06": {"valence_band_top_eV": -0.96, "conduction_band_bottom_eV": 2.07}}, "host_static_permittivity_in_r²SCAN_principal_values": [9.4, 9.4, 13.0], "r²SCAN": {"moments_and_shares": "within VASP's atomic spheres", "by_charge": {"+1": {"no_atom_moved_in_this_functional": true, "nearest_atoms_Å": {"O": [1.99, 2.01, 2.01, 2.48, 2.48], "Zn": [2.37, 2.38, 2.38]}, "largest_move_of_a_host_atom_Å": 0.17, "the_cell's_moment_μB": 0, "highest_filled_orbital": {"eV": -0.2, "percent_on_the_guest": 0}, "lowest_empty_orbital": {"eV": 2.68, "percent_on_the_guest": 1}}}}, "HSE06": {"moments_and_shares": "Hirshfeld's and Voronoi's, in our DFT code", "by_charge": {"+1": {"nearest_atoms_Å": {"O": [1.98, 2.01, 2.01], "Zn": [2.37, 2.38, 2.38]}, "largest_move_of_a_host_atom_Å": 0.17, "the_cell's_moment_μB": 0, "highest_filled_orbital": {"eV": -0.17, "percent_on_the_guest": 0}, "lowest_empty_orbital": {"eV": 4.0, "percent_on_the_guest": 1}}}}, "DD-RSH-CAM": {"moments_and_shares": "Hirshfeld's and Voronoi's, in our DFT code", "by_charge": {"+1": {"nearest_atoms_Å": {"O": [1.94, 1.96, 1.96], "Zn": [2.4, 2.41, 2.41]}, "largest_move_of_a_host_atom_Å": 0.15, "the_cell's_moment_μB": 0, "highest_filled_orbital": {"eV": -0.13, "percent_on_the_guest": 0}, "lowest_empty_orbital": {"eV": 5.47, "percent_on_the_guest": 1}}}}}, "structure": {"host": {"relaxed_in": "r²SCAN", "relaxed_by": "our DFT code", "cell": {"a": 3.311, "c": 25.765}, "sites": [["Zn", "3a", 0, 0, 0], ["In", "3a", 0, 0, 0.2157], ["Ga", "3a", 0, 0, 0.4317], ["O", "3a", 0, 0, 0.0977], ["O", "3a", 0, 0, 0.3553], ["O", "3a", 0, 0, 0.5074], ["O", "3a", 0, 0, 0.9235]], "starting_structure": "a calculated one from the Materials Project"}, "defect_in_r²SCAN": {"supercell_vectors_Å": [[-4.966, -8.601, 0.0], [4.966, -8.601, 0.0], [-1.655, -4.779, 8.588]], "the_16_nearest_atoms_from_the_guest_by_charge_Å": {"+1": [["O", 1.57, -0.91, -0.82], ["O", -0.01, 1.84, -0.82], ["O", -1.6, -0.91, -0.82], ["Zn", 1.77, -1.02, 1.2], ["Zn", -0.02, 2.05, 1.21], ["Zn", -1.78, -1.01, 1.21], ["O", 1.61, 0.94, 1.64], ["O", -0.01, -1.86, 1.64], ["O", -1.63, 0.94, 1.65], ["In", 1.67, 0.98, -2.0], ["In", -0.02, -1.94, -2.0], ["In", -1.7, 0.98, -1.99], ["O", -0.01, 0.0, -3.0], ["O", 3.28, 1.92, -0.87], ["O", -0.02, -3.8, -0.87], ["O", -3.32, 1.92, -0.86]]}}}, "notes": {"on all the methods": ["Charges from +1 to −1 were calculated, in a supercell of 63 atoms whose images lie 9.9 Å apart. There, at one mean-value k-point, away from Γ, VASP relaxed 45 defect structures with PBEsol, and then, with r²SCAN, the best at each charge that the defect held. A relaxation stops, often at its first step in the second functional, once it is predicted to gain under 4 meV more in the first or 8 meV in the second (16 after its first step), and that gain is counted. One that runs out of steps may have up to 50 meV left. The size correction (after Kumagai and Oba) uses a static permittivity of 9.4 to 13.0 by axis. Of the structures in PBEsol, 24 began from random places, at a charge of +1. An earlier best structure at each such charge was also relaxed further in PBEsol, towards a tolerance of 0.2 meV. Where PBEsol left other forms near the best there, the lowest few were relaxed in r²SCAN too. That stage found no clearly lower state that is counted.", "Only its likeliest places and some random ones were calculated, so a lower one may have been missed.", "A guest that takes a host atom's site, and leaves that atom between the others, can count as this defect too, but the search often misses such forms. The values aren't compared with those of the two as separate defects, which may cost less.", "Only the nearest neighbours are listed, so longer bonds may be left out.", "Every value leaves out spin–orbit coupling, which in r²SCAN narrows the host's gap by 0.02 eV (1%).", "The host was relaxed with its symmetry kept. On a coarser k-mesh that both codes took, VASP's gap with the supercell's PAW files differs from our DFT code's in HSE06 by −0.051 eV (−1.7%), and in DD-RSH-CAM by −0.065 eV (−1.5%). The conduction-band bottom is set by our DFT code's gap, so depths below it from VASP's cells would change by as much against VASP's own.", "DD-RSH-CAM's share of exact exchange comes from the electronic permittivity in r²SCAN, and wasn't made self-consistent. Fitted to the screening in the random-phase approximation on r²SCAN's bands, its inverse range is 1.45 Å⁻¹.", "The search can still miss a lower structure. In 91 settled defects of a random sample, twelve further random starting structures at each charge that they held lowered the least energy at some Fermi level by over 0.1 eV in 11, in r²SCAN's first supercell. The median of those falls was 0.4 eV (17% of the gap), and the largest 1.9 eV. Counting unstable charges too, 27 of 424 states fell by over 0.1 eV. This record's search had one more round than was tested there, and how often that still misses a structure wasn't measured.", "To scale any error here, 0.1 eV is 3.3% of this crystal's gap in HSE06. The tests and other runs of ours that the methods' notes cite mostly used earlier builds of the programs."], "on r²SCAN": ["Aligned by the mean electrostatic potential, HSE06's valence-band top lies 0.96 eV below r²SCAN's, and its conduction-band bottom 0.32 eV above r²SCAN's, whose gap is 1.76 eV with the supercell's settings. Unless it is said below, a deep level stays put while those edges move, so its depth changes by that edge's shift.", "With r²SCAN, VASP also relaxed the states that are stable or nearly so in a larger supercell, of 175 atoms whose images lie 12.8 Å apart, and corrected them likewise. That changed their energies by −0.06 eV at +1. The results include those changes, while the structures are the first cell's. Any other charge takes the change of the nearest one that was repeated. Counting from the valence-band top, the first cell alone gave (+1/0) shallow, about 0.029 eV from the conduction-band bottom by a hydrogen-like model.", "The level (+1/0) is shallow: no deeper state of its electron was found by a search that began in PBEsol, and a hydrogen-like model with a calculated band mass of 0.23 free-electron masses binds it by roughly 0.029 eV.", "At a charge of +1, it has 3 O at 1.99 to 2.01 Å and 3 Zn at 2.38 Å.", "These energies put the crystal 22 meV per atom above its competing phases of other formulas, which is within the functional's error, so it is taken as level with them, which narrows the chemical potentials' range or fixes them. From its element at 0 K, whatever else that would form, it costs 1.93 eV less.", "O₂ is taken as no richer than at 1000 K and 1 bar, and all else is at 0 K. With the Fermi level less than 1.73 eV above the valence-band top its energy is below zero, so it would form until it had pushed the Fermi level back.", "HSE06 often makes so wide a gap too narrow, by a few tenths of an eV or, in the widest, by over 2 eV, so levels may lie further from one edge or both than is given, and one just inside the true gap may be missed. The edges' error also passes into the formation energies of charged states, and of those with a shallow or localised carrier.", "The chemical potentials rest on energies at 0 K in r²SCAN, by our DFT code, of the elements, the host and any competing phases, each relaxed within its symmetry and searched for lower magnetic states in small cells. Those phases were picked from lists of known and predicted crystals by earlier calculations and learned potentials' estimates, so one may have been missed. Unmeasured cells that seem to be only the host with a little of the guest weren't counted.", "The potentials depend on a compound of which our lists have no measured structure. If it isn't really so stable, the defect would usually cost less."], "on HSE06": ["Our DFT code then relaxed the perfect cell and two of the defect's structures in HSE06, on the same lattice. The perfect cell's atoms moved by up to 0.01 Å, which gained 0.01 eV, and the defect's structures were given the same moves beforehand. The valence-band top and the gap of 3.06 eV are HSE06's by our DFT code for the crystal's own cell, whose atoms were relaxed likewise, but on a k-mesh and with its symmetry kept. That widened the gap by 0.03 eV.", "At each structure's end our DFT code searched for a lower electronic state, with the net spin free. The atoms were held in that search, so it can miss a state that is lower only once they have moved. For the states that count it found none more than 0.03 eV lower.", "With r²SCAN, VASP also relaxed the states that are stable or nearly so in a larger supercell, of 175 atoms whose images lie 12.8 Å apart, and corrected them likewise. That changed their energies by −0.06 eV at +1. HSE06 wasn't run in that cell, and its energies at those charges are given the same changes. Any other charge takes the change of the nearest one that was repeated.", "As the Fermi level rises through the gap, the defect's charge goes from +1 to 0. (+1/0) is shallow: no deeper state of its electron was found, and a hydrogen-like model with a calculated band mass of 0.23 free-electron masses binds it by roughly 0.029 eV. No negative state was found to be stable in the gap.", "Counting from the valence-band top, the study from r²SCAN's energies, in HSE06's gap of 3.03 eV on r²SCAN's structure, has (+1/0) shallow, about 0.029 eV from the conduction-band bottom by a hydrogen-like model.", "At a charge of +1, it has 3 O at 1.98 to 2.01 Å and 3 Zn at 2.38 Å.", "In HSE06 some of the charge is in a band at a charge of 0, so that state is left out.", "The defect's own relaxation in HSE06 gained 0.02 eV at +1.", "These further numbers aren't settled. A state at a charge of 0 isn't counted, since some of the charge is in a band. If it is counted, then by HSE06's own states, at +1 and 0, (+1/0) lies 0.62 eV inside the conduction band. The energy of so spread an electron depends on the cell. At its one k-point, the perfect crystal's lowest empty level lies 0.98 eV above the conduction-band bottom, and the electron gains up to 0.18 eV by exchange with itself.", "A shallow level's depth isn't the hybrid's own, since the model takes the mass and permittivity that the study in r²SCAN used. HSE06 often makes so wide a gap too narrow, by a few tenths of an eV or, in the widest, by over 2 eV, so levels may lie further from one edge or both than is given, and one just inside the true gap may be missed."], "on DD-RSH-CAM": ["Our DFT code then relaxed the perfect cell and two of the defect's structures in DD-RSH-CAM, on the same lattice. The perfect cell's atoms moved by up to 0.02 Å, which gained 0.05 eV, and the defect's structures were given the same moves beforehand. The valence-band top and the gap of 4.49 eV are DD-RSH-CAM's by our DFT code for the crystal's own cell, whose atoms were relaxed likewise, but on a k-mesh and with its symmetry kept. That widened the gap by 0.06 eV. DD-RSH-CAM's share of exact exchange falls from 100% at short range to 24% at long range, which is the inverse of the crystal's electronic permittivity, and is half way between at 0.3 Å.", "At each structure's end our DFT code searched for a lower electronic state, with the net spin free. The atoms were held in that search, so it can miss a state that is lower only once they have moved. For the states that count it found none more than 0.03 eV lower.", "With r²SCAN, VASP also relaxed the states that are stable or nearly so in a larger supercell, of 175 atoms whose images lie 12.8 Å apart, and corrected them likewise. That changed their energies by −0.06 eV at +1. DD-RSH-CAM wasn't run in that cell, and its energies at those charges are given the same changes. Any other charge takes the change of the nearest one that was repeated.", "As the Fermi level rises through the gap, the defect's charge goes from +1 to 0. (+1/0) is shallow: no deeper state of its electron was found, and a hydrogen-like model with a calculated band mass of 0.23 free-electron masses binds it by roughly 0.029 eV. No negative state was found to be stable in the gap.", "Counting from the valence-band top, the study from r²SCAN's energies, in HSE06's gap of 3.0 eV, has (+1/0) shallow, about 0.029 eV from the conduction-band bottom by a hydrogen-like model.", "At a charge of +1, it has 3 O at 1.95 Å.", "In DD-RSH-CAM some of the charge is in a band at a charge of 0, so that state is left out.", "The defect's own relaxation in DD-RSH-CAM gained 0.06 eV at +1.", "These further numbers aren't settled. A state at a charge of 0 isn't counted, since some of the charge is in a band. If it is counted, then by DD-RSH-CAM's own states, at +1 and 0, (+1/0) lies 0.33 eV inside the conduction band. The energy of so spread an electron depends on the cell. At its one k-point, the perfect crystal's lowest empty level lies 1.03 eV above the conduction-band bottom, and the electron gains up to 0.48 eV by exchange with itself.", "A shallow level's depth isn't the hybrid's own, since the model takes the mass and permittivity that the study in r²SCAN used. In our tests on oxides of Zn, Cd or main-group metals, DD-RSH-CAM's gap was usually wider than the measured one, in nine of them by 0.7 eV on average. So this gap may be too wide, and levels may lie nearer one edge or both than is given."]}, "run_times": ["HSE06 single point, with a search for lower states, in our DFT code (63 atoms): 162 s on 8 vCPUs (AMD EPYC).", "HSE06 relaxation, with a search for lower states, in our DFT code (63 atoms): 95 s on 8 vCPUs (AMD EPYC).", "HSE06 band edges of the host in our DFT code (7 atoms): 11 s on 16 vCPUs (AMD EPYC).", "HSE06 relaxation of the host's own cell in our DFT code (7 atoms): 36 s on 8 vCPUs (AMD EPYC).", "HSE06 band edges of the host in our DFT code (7 atoms): 19 s on 8 vCPUs (AMD EPYC).", "HSE06 relaxation, with a search for lower states, in our DFT code, 2 runs (64 atoms): 19 to 23 s each on one H200.", "DD-RSH-CAM single point, with a search for lower states, in our DFT code (63 atoms): 220 s on 8 vCPUs (AMD EPYC).", "DD-RSH-CAM relaxation, with a search for lower states, in our DFT code (63 atoms): 203 s on 8 vCPUs (AMD EPYC).", "DD-RSH-CAM band edges of the host in our DFT code (7 atoms): 19 s on 16 vCPUs (AMD EPYC).", "DD-RSH-CAM relaxation of the host's own cell in our DFT code (7 atoms): 60 s on 8 vCPUs (AMD EPYC).", "DD-RSH-CAM band edges of the host in our DFT code (7 atoms): 63 s on 8 vCPUs (Intel Xeon).", "DD-RSH-CAM relaxation, with a search for lower states, in our DFT code, 2 runs (64 atoms): 26 to 37 s each on one H200.", "HSE06 single point of a reference in our DFT code (1 atoms): 10 s on 8 vCPUs (AMD EPYC).", "r²SCAN single point, with a search for lower states, in our DFT code, 2 runs (63 to 64 atoms): 34 s each on 8 vCPUs (AMD EPYC).", "r²SCAN single point of a reference in our DFT code (1 atoms): 3 s on 8 vCPUs (AMD EPYC)."]}